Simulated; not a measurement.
{"formula": "LaSeF", "space_group": "P6_3/mmc", "property": "orbital make-up of the electronic states", "method": {"name": "r²SCAN, with Löwdin's projections of the states", "program": "our DFT code", "known_error": "In our tests on 61 crystals, our DFT code and VASP agreed within 0.05 eV on a centre and 1 point on a share nine times in ten, but another choice of orbitals often changes a share by 10 to 60% of itself, and typically moves a centre by 0.1 eV, or by 0.3 for an early metal's d and 0.7 for a metal's p."}, "notes": ["Our DFT code projects the states on free atoms' orbitals, made orthogonal by Löwdin's method, and our own script averages over energy, so counts and shares are approximate.", "A shell's centre is the mean energy of the middle 80% of its filled states, over all its element's atoms, and its marks are the means around their 10% and 90% points. Its count includes its share of the bonds, so a formally empty shell has one too.", "What a shell has below the lowest energy that is counted, as in the 2s bands of N, O and F, is left out, so its count can be short.", "Energies are from the valence-band top, and states are counted down to −12 eV. A shell may have gaps between its marks, so its centre is a mean and needn't be a level. Weight in a distant band can pull a mark far out, and the centre too.", "The shares of the highest filled and the lowest empty state are means over any states that are degenerate with them. Those within 0.3 eV can differ, since a flatter band nearby can outweigh that state.", "The rest of the states lies in shells that aren't named, such as most elements' outer s, or in no orbital, as between the atoms. Most metals' empty p shells aren't projected on, so their neighbours' counts and shares take in part of that weight.", "The d shell of La is wide enough to take in part of the neighbours' states, so its weight in the filled states can be too high.", "The f shell of La is empty in the free atom, so its count is mixed in from other states, and its weight in the filled states depends much on the projection.", "r²SCAN puts the empty f levels of La too low, so their share of the lowest empty states can be too high.", "These states are calculated without spin–orbit coupling, which would split Se 4p.", "The remaining notes are on the crystal's structure and ground state.", "The gap in r²SCAN is typically 20 to 30% too narrow, by our tests."], "caution": "The crystal's structure or ground state is in some doubt; see the notes after the results.", "structure": {"cell": {"a": 4.223, "c": 8.246}, "sites": [["La", "2c", "1/3", "2/3", 0.25], ["Se", "2a", 0, 0, 0], ["F", "2d", "1/3", "2/3", 0.75]], "relaxed_in": "r²SCAN", "starting_structure": "a calculated one from the Materials Project"}, "values": {"filled_shells": {"La 5d": {"electrons_per_atom": 1.4, "centre_eV": -3.21, "lower_mark_eV": -9.3, "upper_mark_eV": -0.8}, "La 4f": {"electrons_per_atom": 0.2, "centre_eV": -2.31, "lower_mark_eV": -5.8, "upper_mark_eV": -0.6}, "Se 4p": {"electrons_per_atom": 4.7, "centre_eV": -1.19, "lower_mark_eV": -2.1, "upper_mark_eV": -0.5}, "F 2p": {"electrons_per_atom": 5.4, "centre_eV": -5.19, "lower_mark_eV": -5.7, "upper_mark_eV": -4.1}}, "shares_within_0.3_eV_of_the_valence_band_top_percent": {"Se 4p": 83, "La 5d": 7, "F 2p": 6, "La 4f": 3, "the rest": 2}, "shares_within_0.3_eV_of_the_conduction_band_bottom_percent": {"La 5d": 65, "La 4f": 26, "Se 4p": 3, "the rest": 7}, "shares_of_the_highest_filled_state_percent": {"Se 4p": 85, "F 2p": 7, "La 5d": 4, "La 4f": 2, "the rest": 2}, "shares_of_the_lowest_empty_state_percent": {"La 5d": 73, "La 4f": 20, "the rest": 7}}, "ground_state": {"method": "r²SCAN", "program": "our DFT code", "energy_above_hull_meV_per_atom": 0, "magnetic_order": "none"}, "notes_on_the_results": {"notes": ["The remaining notes are on the crystal's structure and ground state.", "Only estimates put some other structures of this formula higher, so one may still be lower. They rest partly on a stored DFT result in our DFT code's r²SCAN+D4, shifted by a fit to the scale of our DFT code's r²SCAN, and partly on structures that a learned potential relaxed, and DFT didn't."]}, "run_times": {"this_property": ["Our DFT code, r²SCAN single point with density of states (6 atoms, 147 k-points, 1,575-point k-mesh for the density of states): 14 s on 4 vCPUs (Intel Xeon)."]}}